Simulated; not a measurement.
{"formula": "YAl2Si2", "space_group": "P-3m1", "property": "optical response and colour of a metal", "method": {"name": "r²SCAN", "program": "dft", "known_error": "In our tests on 21 metals, its reflectance near 633 nm missed the measured one by 4 percentage points in the median, but by 19 to 28 in copper, TiN and AuAl₂, and in an earlier test by 38 in VN."}, "notes": ["The spectrum is that of independent particles, without local fields or spin–orbit coupling. The free electrons' damping isn't calculated, but taken as 0.1 eV. The transitions between bands are smeared by 0.1 eV, and their lifetimes, which would smooth peaks and dips, are left out.", "A reflectance is a flat surface's at normal incidence, and the colour is that of its mirror reflection in daylight. They and ε are means over polarisations. The film is free-standing and has that mean ε, and the sunlight is AM1.5G. The sphere is far smaller than the wavelength, and a value for a range is a mean over photon energy. The dip is the lowest clear local minimum from 390 to 750 nm, and its place is only rough.", "The lowest plasmon is taken as the first energy at which ε₁ rises through zero with an ε₂ under 2, or under 5 if that zero is sharp. The strongest peak of energy loss can lie far higher. Over 8 eV ε₁ often grazes zero, so the plasmon can be many eV wide, and another zero could have counted. Its energy hasn't been tested against measurement."], "values": {"unscreened_plasma_energy_of_free_electrons_eV": 4.71, "least_unscreened_plasma_energy_over_polarisations_eV": 1.65, "polarisation_of_plasmon_and_onset": "across c", "lowest_plasmon_eV": 15.5, "interband_onset_eV": null, "reflectance_percent": {"450 nm": 47, "550 nm": 46, "633 nm": 44, "650 nm": 45}, "permittivity_at_633_nm": {"ε1": 7.2, "ε2": 15}, "dip_in_reflectance": {"wavelength_nm": 610, "reflectance_percent": 44}, "interband_ε2": {"0.5 eV": 9.7, "0.75 eV": 12, "1 eV": 22, "1.25 eV": 17, "1.5 eV": 15, "2 eV": 14, "3 eV": 18, "5 eV": 12}, "colour_CIELAB": {"L*": 73, "a*": 0, "b*": -2, "C*": 2}, "sunlight_absorbed_by_an_opaque_piece_percent": 48, "daylight_through_a_10_nm_film_percent": 27, "width_of_hyperbolic_range_eV": 0.62, "absorption_of_a_small_sphere_in_water_um2_per_um3": {"400 to 700 nm": 12, "700 to 1350 nm": 7.3}, "mean_interband_ε2_from_800_to_2500_nm": 16}, "structure": {"cell": {"a": 4.178, "c": 6.619}, "sites": [["Y", "1a", 0, 0, 0], ["Al", "2d", "1/3", "2/3", 0.3578], ["Si", "2d", "1/3", "2/3", 0.7385]], "relaxed_in": "r²SCAN", "starting_structure": "a measured one from the Crystallography Open Database"}, "ground_state": {"method": "r²SCAN", "program": "dft", "energy_above_hull_meV_per_atom": 0, "magnetic_order": "none"}, "notes_on_the_results": {"notes": ["The free electrons' plasma energy is 4.71 eV (5.6 across c and 1.7 along c). The plasmon is given for light polarised across c, where the crystal conducts best. That polarisation's ε₁ first rises through zero at 1.37 eV, but with an ε₂ of 14 that is too damped to count as a plasmon. The lowest zero that is sharp, or has little loss, is the plasmon at 15.50 eV.", "Up to 8 eV, the mean ε₂ of the transitions between bands has local peaks of 22 at 1.0 eV, 18 at 2.9 eV and 19 at 4.0 eV. For light polarised across c, the ε₂ of the transitions between bands is already over 1 at 0.3 eV, the lowest energy that is looked at, so no onset is given. A clear window, in which it stays under 1 just above the plasmon, is looked for only where the plasmon lies under 5 eV.", "The absorption of a small sphere of it in water has no strong, clear peak between 0.5 and 5 eV, but rises to 40 μm² per μm³ by 5 eV. The sphere's plasmon needs ε₁ near −3.5 and a small ε₂.", "From 0.3 eV, the lowest energy that is looked at, to 0.92 eV the crystal is hyperbolic: ε₁ is negative for one polarisation and positive for another, and in both larger in size than ε₂. The loss matters least at 0.47 eV, where ε is −114 + 39i across c and 34 + 10i along c. Its upper end is set by the negative ε₁, where ε is −16 + 16i across c."]}, "run_times": {"this_property": ["r²SCAN single point with independent-particle optics (5 atoms, 756 k-points, 35 empty bands): 4.0 min on 4 vCPUs (AMD EPYC)."]}}